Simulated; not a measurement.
{"formula": "Pd4Cu3Si", "space_group": "I4/mmm", "property": "plasma frequency and Fermi velocity", "method": {"name": "r²SCAN", "program": "The DFT code and BoltzTraP2 26.3.1", "known_error": "In our tests on 28 metals, its plasma frequencies missed the measured ones by 13% in the median and were mostly too high, most of all in the magnets Fe and FeSn, at 1.7 and 2.6 times the measured."}, "notes": ["BoltzTraP2 interpolated the bands from 180 irreducible k-points. The sums over the Fermi surface are at 300 K, without spin–orbit coupling. The plasma frequency is Drude's, unscreened. All electrons are taken to have one mean free path λ, which isn't calculated. Correlations that make electrons heavier are left out."], "structure": {"cell": {"a": 4.254, "c": 11.627}, "sites": [["Pd", "8g", 0, 0.5, 0.1209], ["Cu", "2a", 0, 0, 0], ["Cu", "4e", 0, 0, 0.2484], ["Si", "2b", 0, 0, 0.5]], "relaxed_in": "r²SCAN", "starting_structure": "a calculated one from the Alexandria database"}, "values": {"plasma_frequency_eV": 5.59, "rms_fermi_velocity_1e5_m_per_s": 7.35, "resistivity_times_mean_free_path_1e-16_ohm_m2": 12.1, "lowest_plasma_frequency_eV": 5.12, "highest_plasma_frequency_eV": 5.82, "resistivity_times_mean_free_path_along_best_axis_1e-16_ohm_m2": 10.7, "resistivity_times_mean_free_path_along_worst_axis_1e-16_ohm_m2": 16.3}, "ground_state": {"method": "r²SCAN", "program": "dft", "energy_above_hull_meV_per_atom": 31, "magnetic_order": "none"}, "notes_on_the_results": {"notes": ["The plasma frequency is 5.82 eV in the ab plane and 5.12 along c, with a root mean square of 5.59. On their own k-mesh, these sums have 0.29 states per eV and atom at the Fermi level.", "The resistivity times λ is 10.7 × 10⁻¹⁶ Ω m² in the ab plane and 16.3 along c, with a harmonic mean of 12.1."]}, "run_times": {"this_property": ["r²SCAN single point with band energies, 2 runs (8 atoms, 400 k-points): 17 s (bands at 87 k-points) and 23 s (bands at 180 k-points) on 4 vCPUs (AMD EPYC).", "r²SCAN single point with band energies (8 atoms, 400 k-points, bands at 320 k-points): 12 s on 16 vCPUs (AMD EPYC).", "BoltzTraP2, band interpolation and Boltzmann transport, 2 runs (8 atoms, 6 bands): 12 s (87 irreducible k-points) and 12 s (180 irreducible k-points) on 4 vCPUs (Intel Xeon).", "Together these used 7.5 vCPU-minutes."]}}